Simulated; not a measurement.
{"material": "CuAu(101) on HfO₂(210) (polar orthorhombic hafnia structure)", "family": "metal films on oxides and halides", "design": {"metal": "CuAu(101)", "substrate": "o-HfO2(210)"}, "interface": "CuAu(101) on HfO₂(210) (polar orthorhombic hafnia structure)", "metal_structure": "L1₀", "model": "A clean film on a clean face, at 0 K. It is strained to a common cell with at least six of its atoms to a layer, and never to a smaller one or a multiple of that, even where the two lattices match, so it usually meets the face at many different sites. The work of adhesion is the work to part them, or twice the metal's surface energy if that is less. The contact angle follows from it by the Young–Dupré equation.", "method": "r²SCAN+rVV10 with PAW at 450 eV, in the DFT code. The learned potential PET-MAD searched for the face's reconstruction and the film's placing, and DFT relaxed the lowest that it found, with the ceramic's lower half held and the film's outer layers rigid. There is no dipole correction. Each material's crystal and surface energy, and an insulator's band edges, were calculated once beforehand, and aren't among this design's timed runs.", "check_against_measurements": {"summary": "The work of adhesion was compared with published wetting, mostly read at second hand (Harding 1970, Ogino 1973, Li 1992, Gladkikh 2015, and others). Nearly all is of liquid drops, whose works were divided by 0.78, the median ratio of the liquids' measured tensions to the calculated surface energies. On 46 pairs, changes were 0.73 J/m² off, against 0.84 for predicting none, but changes of substrate alone were no better than predicting none, and Fe, Co and Ni on silica came out about 1 J/m² too low. So the least change is supported only for a change of metal. A single contact angle, fitted to all pairs, does better, at 0.60. Pairs that reacted in the laboratory were left out, though some are allowed here, such as Ti on MgO. The angle was not scored, and the height and the barrier are unchecked. Three pairs that were found later, on Y₂O₃ and BaTiO₃, were missed by 0.4 to 0.6 J/m², and leave those figures nearly as they are. Only 16 of the listed crystals were compared, so the rest are unchecked, as are films of Sb, Bi and compounds.", "properties": {"work of adhesion": {"bar": "missed, with an error in a change of 0.73 J/m² where at most 0.45 was allowed, and 73% of signs right where 80% were needed", "least_change_taken_as_resolved": "0.8 J/m²"}}, "failed": {"a work of adhesion's change between two substrates": "an error in a change of 0.68 J/m², against a bar of 0.45 and 0.60 for predicting no change"}}, "known_limit": "The work to part is the strained film's, while the metal's surface energy is the unstrained one. The contact angle, the cap on the work of adhesion and any interface energy therefore mix the two, and may be biased where the strain changes the film's area by over 5%, as it does in this cell. The size of that bias wasn't calculated.", "warnings": ["To fit the cell, the film is strained by over 7% in one direction, far more than a thick film would hold. The work to part is that strained film's, while the metal's surface energy, which sets the contact angle and caps the work of adhesion, is the unstrained one.", "The film is perfectly ordered, and none of its elements is let gather at a face. Its contact angle is only formal."], "work_of_adhesion_J_per_m2": 1.05, "work_to_part_J_per_m2": 1.05, "work_to_part_before_sides_relax_J_per_m2": 1.32, "work_to_part_by_PET_MAD_J_per_m2": 0.71, "given_back_as_sides_relax_J_per_m2": {"film": 0.07, "ceramic": 0.2}, "contact_angle_degrees": 104, "metal_surface_energy_J_per_m2": 1.41, "ceramic_surface_energy_mean_of_both_faces_J_per_m2": 1.91, "first_layer_above_highest_ceramic_atom_angstrom": 1.98, "first_layer_to_nearest_ceramic_atom": {"Au–O": {"least_angstrom": 2.23, "mean_angstrom": 2.92, "film_atoms": 8, "film_atoms_near_the_least": 2, "near_means_within_angstrom": 0.35}, "Au–Hf": {"least_angstrom": 2.85, "mean_angstrom": 3.21, "film_atoms": 8, "film_atoms_near_the_least": 6, "near_means_within_angstrom": 0.35}, "Cu–O": {"least_angstrom": 1.95, "mean_angstrom": 2.82, "film_atoms": 8, "film_atoms_near_the_least": 3, "near_means_within_angstrom": 0.35}, "Cu–Hf": {"least_angstrom": 2.93, "mean_angstrom": 3.26, "film_atoms": 8, "film_atoms_near_the_least": 6, "near_means_within_angstrom": 0.35}}, "in_the_top_angstrom_of_a_cell_of_the_bare_face": "4 O and 2 Hf", "area_angstrom2": 114.2, "film_principal_strains": [0.0906, 0.014], "angle_as_laid_between_film_shortest_in_plane_bond_and_face_shortest_repeat_degrees": 29.3, "k_mesh": [3, 2, 1], "electron_barrier_with_HSE06_edges_eV": 2.92, "ceramic_HSE06_gap_on_its_mesh_eV": 6.14, "barrier_range_over_the_middle_atoms_eV": 1.08, "barrier_definition": "The bulk's HSE06 conduction edge, lined up on the electrostatic potential at the slab's middle atoms, less the slab's r²SCAN+rVV10 Fermi level. The range is the span of those atoms' line-ups. That span is between single sites of a thin, relaxed slab, and isn't the mean's error. In 173 test designs the innermost atoms alone moved the mean by at most about 0.25 eV.", "bulk_HSE06_and_r2SCAN_edges_seconds_on_16_CPUs": 103, "crystals": ["HfO₂ is indexed in Pca21, with a = 5.230 Å, b = 5.018 Å, c = 5.045 Å, as DFT relaxed it. It started from the Materials Project's entry mp-685097, which PET-MAD relaxed first.", "CuAu is indexed in P4/mmm, with a = 2.845 Å, c = 3.533 Å, as DFT relaxed it. It started from the Crystallography Open Database's entry 9004223, which PET-MAD relaxed first."], "structure_relaxed_by_PET_MAD": {"cell_angstrom": [[0.0, 10.09, 0.0], [-11.317, 0.0, 0.0], [0.0, 0.0, 28.276]], "elements": ["O", "O", "Hf", "Hf", "Hf", "Hf", "O", "O", "O", "O", "O", "O", "O", "O", "O", "O", "O", "O", "Hf", "Hf", "Hf", "Hf", "O", "O", "O", "O", "Hf", "Hf", "Hf", "Hf", "O", "O", "O", "O", "O", "O", "O", "O", "O", "O", "O", "O", "Hf", "Hf", "Hf", "Hf", "O", "O", "O", "O", "Hf", "Hf", "Hf", "Hf", "O", "O", "O", "O", "O", "O", "O", "O", "O", "O", "O", "O", "Hf", "Hf", "Hf", "Hf", "O", "O", "O", "O", "Hf", "Hf", "Hf", "Hf", "O", "O", "O", "O", "O", "O", "O", "O", "O", "O", "O", "O", "Hf", "Hf", "Hf", "Hf", "O", "O", "Cu", "Cu", "Cu", "Cu", "Cu", "Cu", "Cu", "Cu", "Au", "Au", "Au", "Au", "Au", "Au", "Au", "Au", "Cu", "Cu", "Cu", "Cu", "Cu", "Cu", "Cu", "Cu", "Au", "Au", "Au", "Au", "Au", "Au", "Au", "Au", "Cu", "Cu", "Cu", "Cu", "Cu", "Cu", "Cu", "Cu", "Au", "Au", "Au", "Au", "Au", "Au", "Au", "Au", "Cu", "Cu", "Cu", "Cu", "Cu", "Cu", "Cu", "Cu", "Au", "Au", "Au", "Au", "Au", "Au", "Au", "Au"], "positions_angstrom": [[-1.118, 0.884, 5.508], [-1.118, 5.929, 5.508], [-11.105, 2.067, 6.302], [-11.105, 7.112, 6.302], [-5.376, 0.134, 6.146], [-5.376, 5.179, 6.146], [-6.917, 1.157, 5.5], [-6.917, 6.202, 5.5], [-3.79, 1.349, 6.277], [-3.79, 6.394, 6.277], [-3.675, 3.916, 6.505], [-3.675, 8.96, 6.505], [-9.489, 0.938, 6.467], [-9.489, 5.983, 6.467], [-9.478, 3.449, 6.583], [-9.478, 8.494, 6.583], [-6.132, 3.438, 6.861], [-6.132, 8.482, 6.861], [-7.842, 2.287, 6.874], [-7.842, 7.332, 6.874], [-2.191, 0.112, 7.008], [-2.191, 5.156, 7.008], [-0.951, 3.43, 7.223], [-0.951, 8.475, 7.223], [-5.636, 0.897, 7.959], [-5.636, 5.942, 7.959], [-4.301, 2.605, 7.928], [-4.301, 7.65, 7.928], [-9.731, 9.933, 8.193], [-9.731, 4.888, 8.193], [-0.27, 0.979, 8.012], [-0.27, 6.024, 8.012], [-8.145, 1.214, 8.583], [-8.145, 6.259, 8.583], [-8.065, 3.75, 8.79], [-8.065, 8.795, 8.79], [-2.804, 1.268, 8.686], [-2.804, 6.312, 8.686], [-2.764, 3.77, 8.994], [-2.764, 8.815, 8.994], [-10.512, 3.242, 9.258], [-10.512, 8.287, 9.258], [-1.077, 2.526, 9.221], [-1.077, 7.571, 9.221], [-6.578, 0.004, 9.523], [-6.578, 5.049, 9.523], [-5.469, 3.215, 9.529], [-5.469, 8.26, 9.529], [-9.983, 0.711, 10.236], [-9.979, 5.76, 10.271], [-8.84, 2.469, 10.29], [-8.827, 7.514, 10.284], [-2.975, 0.039, 10.557], [-2.961, 5.092, 10.564], [-4.86, 0.752, 10.548], [-4.848, 5.802, 10.54], [-1.316, 1.271, 10.829], [-1.301, 6.321, 10.841], [-1.222, 3.814, 11.139], [-1.244, 8.85, 11.102], [-7.319, 1.214, 11.04], [-7.308, 6.26, 11.05], [-7.24, 3.729, 11.246], [-7.225, 8.769, 11.235], [-3.763, 3.522, 11.783], [-3.757, 8.562, 11.824], [-5.597, 2.429, 11.597], [-5.582, 7.469, 11.596], [-11.041, 0.023, 11.864], [-11.03, 5.083, 11.899], [-9.829, 3.339, 11.864], [-9.744, 8.399, 11.886], [-3.111, 0.897, 12.592], [-3.087, 5.948, 12.613], [-1.867, 2.572, 12.697], [-1.88, 7.662, 12.733], [-7.493, 9.906, 12.881], [-7.456, 4.886, 12.892], [-9.26, 0.841, 12.926], [-9.248, 5.905, 12.985], [-5.898, 1.011, 13.19], [-5.832, 6.054, 13.193], [-5.826, 3.55, 13.358], [-5.86, 8.592, 13.351], [-0.387, 1.352, 13.242], [-0.395, 6.402, 13.281], [-0.265, 3.83, 13.722], [-0.295, 8.874, 13.536], [-8.339, 3.554, 14.142], [-8.43, 8.726, 14.294], [-10.009, 2.535, 13.757], [-10.042, 7.62, 13.765], [-4.299, 9.772, 13.659], [-4.246, 4.687, 13.65], [-2.926, 3.272, 14.214], [-2.93, 8.422, 14.309], [-18.251, 11.189, 16.418], [-11.561, 14.101, 15.854], [-12.849, 11.15, 16.328], [-17.045, 13.824, 16.346], [-21.274, 16.389, 16.372], [-15.721, 16.243, 16.329], [-19.849, 18.747, 16.241], [-14.189, 18.88, 16.232], [-15.64, 11.282, 16.243], [-20.097, 13.95, 16.356], [-21.572, 11.482, 16.38], [-14.381, 13.955, 16.391], [-18.494, 16.325, 16.279], [-12.899, 16.419, 16.288], [-17.1, 18.869, 16.296], [-11.435, 18.918, 16.288], [-16.909, 10.32, 18.434], [-21.14, 12.912, 18.479], [-11.291, 10.297, 18.467], [-15.524, 12.839, 18.445], [-19.775, 15.404, 18.442], [-14.078, 15.397, 18.453], [-18.368, 17.92, 18.414], [-12.675, 17.917, 18.424], [-18.376, 12.87, 18.402], [-11.285, 15.335, 18.371], [-12.667, 12.861, 18.35], [-16.983, 15.405, 18.476], [-21.178, 17.942, 18.441], [-15.497, 17.895, 18.404], [-19.798, 10.352, 18.363], [-14.116, 10.324, 18.434], [-19.604, 11.904, 20.56], [-12.531, 14.426, 20.56], [-13.946, 11.904, 20.56], [-18.19, 14.426, 20.56], [-11.116, 16.949, 20.56], [-16.775, 16.949, 20.56], [-21.019, 19.471, 20.56], [-15.36, 19.471, 20.56], [-16.775, 11.904, 20.56], [-21.019, 14.426, 20.56], [-11.116, 11.904, 20.56], [-15.36, 14.426, 20.56], [-19.604, 16.949, 20.56], [-13.946, 16.949, 20.56], [-18.19, 19.471, 20.56], [-12.531, 19.471, 20.56], [-17.935, 10.911, 22.776], [-10.862, 13.434, 22.776], [-12.276, 10.911, 22.776], [-16.52, 13.434, 22.776], [-20.764, 15.956, 22.776], [-15.105, 15.956, 22.776], [-19.349, 18.479, 22.776], [-13.691, 18.479, 22.776], [-19.349, 13.434, 22.776], [-12.276, 15.956, 22.776], [-13.691, 13.434, 22.776], [-17.935, 15.956, 22.776], [-10.861, 18.479, 22.776], [-16.52, 18.479, 22.776], [-20.764, 10.911, 22.776], [-15.105, 10.911, 22.776]]}, "structure_relaxed_by_DFT": {"cell_angstrom": [[0.0, 10.09, 0.0], [-11.317, 0.0, 0.0], [0.0, 0.0, 28.276]], "elements": ["O", "O", "Hf", "Hf", "Hf", "Hf", "O", "O", "O", "O", "O", "O", "O", "O", "O", "O", "O", "O", "Hf", "Hf", "Hf", "Hf", "O", "O", "O", "O", "Hf", "Hf", "Hf", "Hf", "O", "O", "O", "O", "O", "O", "O", "O", "O", "O", "O", "O", "Hf", "Hf", "Hf", "Hf", "O", "O", "O", "O", "Hf", "Hf", "Hf", "Hf", "O", "O", "O", "O", "O", "O", "O", "O", "O", "O", "O", "O", "Hf", "Hf", "Hf", "Hf", "O", "O", "O", "O", "Hf", "Hf", "Hf", "Hf", "O", "O", "O", "O", "O", "O", "O", "O", "O", "O", "O", "O", "Hf", "Hf", "Hf", "Hf", "O", "O", "Cu", "Cu", "Cu", "Cu", "Cu", "Cu", "Cu", "Cu", "Au", "Au", "Au", "Au", "Au", "Au", "Au", "Au", "Cu", "Cu", "Cu", "Cu", "Cu", "Cu", "Cu", "Cu", "Au", "Au", "Au", "Au", "Au", "Au", "Au", "Au", "Cu", "Cu", "Cu", "Cu", "Cu", "Cu", "Cu", "Cu", "Au", "Au", "Au", "Au", "Au", "Au", "Au", "Au", "Cu", "Cu", "Cu", "Cu", "Cu", "Cu", "Cu", "Cu", "Au", "Au", "Au", "Au", "Au", "Au", "Au", "Au"], "positions_angstrom": [[-1.118, 0.884, 5.508], [-1.118, 5.929, 5.508], [-11.105, 2.067, 6.302], [-11.105, 7.112, 6.302], [-5.376, 0.134, 6.146], [-5.376, 5.179, 6.146], [-6.917, 1.157, 5.5], [-6.917, 6.202, 5.5], [-3.79, 1.349, 6.277], [-3.79, 6.394, 6.277], [-3.675, 3.916, 6.505], [-3.675, 8.96, 6.505], [-9.489, 0.938, 6.467], [-9.489, 5.983, 6.467], [-9.478, 3.449, 6.583], [-9.478, 8.494, 6.583], [-6.132, 3.438, 6.861], [-6.132, 8.482, 6.861], [-7.842, 2.287, 6.874], [-7.842, 7.332, 6.874], [-2.191, 0.112, 7.008], [-2.191, 5.156, 7.008], [-0.951, 3.43, 7.223], [-0.951, 8.475, 7.223], [-5.636, 0.897, 7.959], [-5.636, 5.942, 7.959], [-4.301, 2.605, 7.928], [-4.301, 7.65, 7.928], [-9.731, 9.933, 8.193], [-9.731, 4.888, 8.193], [-0.27, 0.979, 8.012], [-0.27, 6.024, 8.012], [-8.145, 1.214, 8.583], [-8.145, 6.259, 8.583], [-8.065, 3.75, 8.79], [-8.065, 8.795, 8.79], [-2.804, 1.268, 8.686], [-2.804, 6.312, 8.686], [-2.764, 3.77, 8.994], [-2.764, 8.815, 8.994], [-10.512, 3.242, 9.258], [-10.512, 8.287, 9.258], [-1.077, 2.526, 9.221], [-1.077, 7.571, 9.221], [-6.578, 0.004, 9.523], [-6.578, 5.049, 9.523], [-5.469, 3.215, 9.529], [-5.469, 8.26, 9.529], [-9.975, 0.703, 10.22], [-9.968, 5.752, 10.256], [-8.836, 2.469, 10.288], [-8.822, 7.512, 10.279], [-2.969, 0.043, 10.557], [-2.954, 5.097, 10.563], [-4.86, 0.743, 10.54], [-4.848, 5.792, 10.532], [-1.306, 1.269, 10.817], [-1.287, 6.318, 10.828], [-1.215, 3.817, 11.121], [-1.235, 8.851, 11.089], [-7.316, 1.22, 11.028], [-7.308, 6.264, 11.042], [-7.236, 3.736, 11.243], [-7.226, 8.774, 11.224], [-3.753, 3.516, 11.759], [-3.748, 8.552, 11.792], [-5.589, 2.433, 11.595], [-5.574, 7.474, 11.591], [-11.032, 0.021, 11.857], [-11.021, 5.079, 11.894], [-9.829, 3.333, 11.841], [-9.744, 8.388, 11.87], [-3.112, 0.901, 12.571], [-3.079, 5.95, 12.586], [-1.861, 2.578, 12.683], [-1.874, 7.668, 12.722], [-7.491, 9.904, 12.869], [-7.45, 4.882, 12.894], [-9.264, 0.841, 12.886], [-9.242, 5.897, 12.969], [-5.892, 1.011, 13.165], [-5.816, 6.055, 13.169], [-5.811, 3.551, 13.352], [-5.855, 8.594, 13.337], [-0.393, 1.346, 13.227], [-0.393, 6.404, 13.265], [-0.253, 3.83, 13.688], [-0.282, 8.873, 13.526], [-8.332, 3.52, 14.096], [-8.439, 8.744, 14.265], [-10.017, 2.52, 13.74], [-10.036, 7.611, 13.75], [-4.299, 9.78, 13.648], [-4.238, 4.696, 13.634], [-2.904, 3.298, 14.186], [-2.921, 8.434, 14.278], [-18.183, 11.187, 16.384], [-11.508, 14.119, 15.856], [-12.82, 11.083, 16.286], [-16.982, 13.768, 16.306], [-21.21, 16.338, 16.342], [-15.657, 16.183, 16.307], [-19.803, 18.675, 16.206], [-14.144, 18.831, 16.198], [-15.599, 11.238, 16.206], [-20.04, 13.936, 16.297], [-21.573, 11.491, 16.346], [-14.318, 13.896, 16.35], [-18.451, 16.296, 16.22], [-12.901, 16.39, 16.268], [-17.09, 18.859, 16.252], [-11.404, 18.887, 16.226], [-16.871, 10.291, 18.397], [-21.073, 12.885, 18.433], [-11.256, 10.26, 18.408], [-15.482, 12.805, 18.392], [-19.752, 15.39, 18.382], [-14.051, 15.362, 18.407], [-18.354, 17.907, 18.351], [-12.663, 17.925, 18.363], [-18.347, 12.859, 18.335], [-11.262, 15.306, 18.302], [-12.611, 12.827, 18.265], [-16.98, 15.396, 18.404], [-21.174, 17.932, 18.37], [-15.475, 17.866, 18.32], [-19.774, 10.337, 18.269], [-14.103, 10.312, 18.376], [-19.617, 11.917, 20.466], [-12.544, 14.439, 20.466], [-13.958, 11.917, 20.466], [-18.202, 14.439, 20.466], [-11.129, 16.962, 20.466], [-16.788, 16.962, 20.466], [-21.032, 19.484, 20.466], [-15.373, 19.484, 20.466], [-16.788, 11.917, 20.467], [-21.031, 14.439, 20.467], [-11.129, 11.917, 20.467], [-15.373, 14.439, 20.467], [-19.617, 16.962, 20.467], [-13.958, 16.962, 20.467], [-18.202, 19.484, 20.467], [-12.544, 19.484, 20.467], [-17.947, 10.924, 22.682], [-10.874, 13.447, 22.682], [-12.289, 10.924, 22.682], [-16.532, 13.447, 22.682], [-20.776, 15.969, 22.682], [-15.118, 15.969, 22.682], [-19.362, 18.492, 22.682], [-13.703, 18.492, 22.682], [-19.362, 13.447, 22.683], [-12.289, 15.969, 22.683], [-13.703, 13.447, 22.683], [-17.947, 15.969, 22.683], [-10.874, 18.492, 22.683], [-16.532, 18.492, 22.683], [-20.776, 10.924, 22.683], [-15.118, 10.924, 22.683]]}, "run_times": ["search of a film's placings with PET-MAD (160 atoms): 153 s on 16 vCPUs (AMD EPYC).", "r²SCAN+rVV10 relaxation of a slab, 5 runs (64 to 160 atoms): 96 to 760 s each on 16 vCPUs (AMD EPYC, Intel Xeon).", "r²SCAN+rVV10 levels of a slab (160 atoms): 219 s on 16 vCPUs (AMD EPYC)."]}